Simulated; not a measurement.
{"film": "CuAl", "face": "η₂-CuAl(001)", "precursor": "[Cu(iPr-amd)]2", "co_reactants": ["Al(CH3)3", "H2"], "abbreviations": {"HiPr-amd": "N,N'-diisopropylacetamidine, C8H18N2", "iPr-amd": "N,N'-diisopropylacetamidinate, C8H17N2"}, "about": "A calculated cycle of thermal atomic layer deposition (ALD), in growth on one face of the film itself, so it says nothing of nucleation on another material. Its values are calculated, and use a measurement only where they say so. The precursor and the process may never have been tried, and volatility wasn't calculated. * marks an adsorbed species, (g) a gas and (s) a solid. Formulas show which atoms are joined, and no multiple bonds.", "caveat": "In rev-vdW-DF2's tests of this slab with Cl, CO and an adatom, a finer k-mesh than the energies' moved an energy of adsorption by up to 0.02 eV (1.6%), a wider cell (where the site was the same) by 0.01 eV (1.1%), and more held layers by 0.05 eV (3.6%), where the percentages are of those energies' mean size. The film is taken to be this form of the crystal, though it may grow in another, or be amorphous.", "series": ["Thermal ALD on η₂-CuAl(001) with Al(CH3)3 and then H2, in which the metal's precursor changes", "Thermal ALD on η₂-CuAl(001) from [Cu(iPr-amd)]2, in which the co-reactant changes", "Thermal ALD from [Cu(iPr-amd)]2 and Al(CH3)3 and then H2, in which the film or its face changes"], "conditions": "[Cu(iPr-amd)]2 at 10 Pa for 2 s, then Al(CH3)3 at 100 Pa for 10 s, then H2 at 100 Pa for 10 s, each followed by 5 s in vacuum. Single Cu(iPr-amd) units are in equilibrium with larger molecules, which are taken to land as such units with no barrier. Single Al(CH3)3 units are in equilibrium with larger molecules, which are taken to land as such units with no barrier.", "method": {"slab": "The slab was cut from the crystal at rev-vdW-DF2's lattice (a = 12.064, b = 4.085, c = 6.914 Å), and is 11.3 Å thick, with its lowest 70% of atoms held and Al and Cu outermost. That cell is monoclinic, with β = 124.9°. In rev-vdW-DF2 it had the lowest surface energy of 43 endings of 6 low-index faces that aren't polar, each in its smallest cell, at chemical potentials midway between those of the film's equilibria with its two neighbouring solids.", "dft": "Plane-wave PAW DFT in our DFT code. Each adsorbed fragment and each step was calculated alone on a slab about 11 to 14 Å wide. Learned potentials proposed poses and paths, and rev-vdW-DF2 gave the structures and the adsorbates' harmonic vibrations. r²SCAN+rVV10, optB88-vdW and RPBE are single points on those. optB88-vdW is close kin to rev-vdW-DF2, so their agreement shows little. RPBE has no dispersion, and can leave a molecule unbound on those structures, which acts as a false barrier to its landing, so its kinetics means little for bulky precursors.", "network": "The steps were listed by rule: the loss of each ligand, the scissions of small fragments, chosen transfers of H and of ligands, and the ways to volatile products. A step outside that list may be faster. A metal complex or silane that any of our cycles doses is taken only in the pose in which it lands, even where a step makes it on the face. Some have a form that is lower by 0.2 to about 2 eV, so such a step can be far too slow. A larger ligand breaks down only by the one or two routes that a rough search with the learned potential PET-MAD found easiest, and takes H in one order. That choice matters: for one Ru precursor, adding other cycles' carbon fragments cut the growth 7 to 600 times, and the precursor's own deposition thousands of times. The co-reactant by itself runs on all this cycle's steps, which depend on the precursor's ligands, so its own deposit, and whether growth counts as self-limited, can differ greatly between cycles on one face.", "rates": "Harmonic transition-state theory, on the adsorbates' own modes less a saddle's lowest, with those under 50 cm⁻¹ raised to that, and ideal gases with their full entropy. There's no tunnelling, and equivalent paths count once. Diffusion and a molecule's landing in its adsorbed state are assumed to have no barrier. An atom joins or leaves a solid, with no barrier, as a bare adatom. On a flat face a lone one usually lies well above the solid, so the last ligand may leave more easily at a real step or island. A metal atom can also do so with one of the face's O, as at a kink, and in a further run with one halogen. Either can give etching, which may or may not be real. Where DFT's layers of a compound film's own elements, or of Al or Zn, gather into islands, atoms also pass straight between those and the solids, which can speed etching as well as growth, though a step's values are a lone adatom's. Other atoms first have to leave theirs.", "simulation": "Our own mean-field rate equations, with 15 sites a nm² and nothing fitted to measurements, ran from the clean face for up to 100 cycles. Residues can go on building up for thousands, so even a growth that isn't marked as still changing may later fall, or stop. By-products never return, one with a metal, Si or B but no C or H leaves no faster than its vapour pressure in that functional allows (where it isn't also a reactant, and the calculated solids and 100 Pa of O2 can make it up; RPBE's is often many powers of ten above the others', and can give false etching), and the face keeps its structure. In a cycle, residues stay on top and block the face, and a solid that their chemical potentials favour is only noted. The precursor was also run by itself, on the steps that all its cycles on this face share, and once more with its metal's carbides, nitrides, oxides and phosphides free to grow and one atomic layer of the film within reach. Any carbon of its own can also become graphite, with no barrier, in a third such run, and in no other. In those three its own O, and its N except on a nitride, are crowded as its other fragments are. No other solid has a surface of its own, so the model can miss the growth of an oxide that ends a real window. The cycles ended sooner only where they repeated exactly, or were very slow to integrate. Any others are marked as still changing if their deposit varied by over 5% plus 0.005 atoms a nm² in the last 30, unless they swing. A swing's mean can depend on the time steps. The metal and each calculated compound of the film's two elements can grow, with no barrier to nucleation or to mixing, though a bare metal atom reaches a compound only through its pure solid, and one atomic layer of the earlier film can react in each cycle, or in the whole of a reactant's run by itself. Many windows rest on that depth. Bare foreign adatoms that are under 1e-20 a site name no solid, unless the face also holds islands of them, or bare carbon chains.", "crowding": "A fragment's binding weakens as in DFT's layers of it, or of one with the same two or more atoms other than H, and steeply beyond the densest, which a small cell can make too sharp for a large ligand. Any other, and NH3, is raised by the layer's spreading pressure times its van der Waals footprint, and if it's volatile by at most its binding. Any attraction in DFT's layers is left out, unless single atoms gather into islands. A gas with a calculated vapour pressure counts as volatile above 1e-4 Pa, a sharp switch that can itself start or stop the growth. Only this cycle's own layers lend their curves, so another cycle on this face may crowd the same fragment differently. A molecule that may lie on top of the layer takes almost no room, so one that evaporates slowly can pile up past a layer. A metal complex's saddle is raised as its reactants are, and any other by the mean of its two sides. There are no hydrogen bonds between unlike species, so NH3 and H2O are hindered too much. In 5678 of our rev-vdW-DF2 calculations of a fragment or a saddle in a layer of another, made after this rule was chosen, the mean rise was 0.52 eV, and 0.80 eV by this rule, whose mean error was 0.50 eV (77% of the rises' mean size). 40% of those layers were of O, CO, Cl or F, and 75% on pure metals. A full layer can jam, since a step's products need their whole size in it, which can give a false lack of growth. Growth can be very sensitive to those sizes: making one residue 7% smaller cut one cycle's a hundredfold, and giving fragments that differ only in H their own sizes, in place of one, moved some onsets by over 200 K, in several functionals alike. The model also assumes that H crowds only H, that bare metal atoms crowd only each other, that a co-reactant's own O, N, halogen, Si, B, Al or Zn species crowd only each other (but for O beside a halide or oxide precursor), and that all the rest crowd each other. In DFT's layers those groups do crowd each other. The assumption stands in for a real layer's defects and for reactions on top of it, so the groups' amounts can add up to more than a real face holds. One further run has a single group. Where a layer was calculated in two cells, and its lone fragment binds more strongly in the wider one than in the narrower, that gain is left out, as is any smaller repulsion."}, "checks_against_measurements": ["This model missed our pass mark against published processes (70% of each outcome right, and temperatures within 50 K, better than guessing their median and 75% in order). So did an earlier version, whose cases guided its changes. It ran at its own doses, on flat faces, and is fitted to no case, but wasn't built blind to any. Growth counted, self-limited or not, at any temperature that the paper tried, unless one foreign solid stayed favoured. The figures are rev-vdW-DF2's. Its new cases are too few for a pass. Of 6 processes that grew the metal, it grew it in 3, but all of those are just old cases with one more dose. In 6 that grew an oxide or a nitride, it grew no metal, but nothing else either. For 7 precursors, its temperatures of decomposition were a mean 219 K from the published ones (42% of the absolute temperature; +162 K with its sign), or 120 K (23%; +40 K) if their carbon can become graphite, against 85 K for guessing their median. Many of the published ones are only upper bounds, and one is disputed. On the old cases, which are no test of the changes, it grew the metal in 19 of the 24 that did (RPBE in 4, and rev-vdW-DF2 in 2 if every adsorbate crowds every other), and wrongly in 3 of the 11 that didn't. It was off by 78 K (16%; +58 K) in 18 lowest reported temperatures of growth, against 47 K for guessing, and by 267 K (50%; +255 K) in 8 of decomposition, or 126 K (24%; +37 K) with graphite, against 86 K. Temperatures outside 50 to 650 °C count as those ends, and without graphite 9 of the 15 precursors didn't decompose below 650 °C. Most of the processes that grew the metal burn the ligands of Ru, Rh or Ir, and none confirms the model's growth from a chloride, or of a silicide or an aluminide.", "The model also missed our pass mark on published processes for Co, Cu, Ni, Pt, W and four nitrides, with no silicide or aluminide among them. They were listed beforehand, but the model was then changed after runs on closely related cycles, and a few weren't calculated. In rev-vdW-DF2 it grew the metal in 13 of 15 that did (7 if every adsorbate crowds every other, and 4 in RPBE), though two of those were only a Cu precursor's own decomposition. The count stayed at 13 until more of nitrogen's steps were added, which made it 14, but that came after these results had been seen, so the gain is no test. It grew the metal in just 2 of 12 more that had been set aside as poorer tests. It grew a conducting nitride in 2 of 10 that did, and only from 450 °C. Of 28 that gave an oxide, another nitride or nothing, it wrongly grew the conductor in 11 (4 with that crowding), and nothing in 14. With O₂ or O₃ as the only co-reactant, all 12 processes of Co, Cu, Ni and W really gave oxides, but it gave the metal in 7. It was off by a mean 122 K (23% of the absolute temperature; +89 K with its sign) in 11 lowest reported temperatures of growth, most of all on the nitrides, against 79 K for guessing their median. In 11 temperatures of decomposition, many only bounds and none on Cu or Ni, it was off by 264 K (51%; +264 K), or 135 K (26%; +84 K) with graphite, against 66 K. Those figures count as 650 °C the 2 that didn't grow below that, and the 7 that didn't decompose (1 with graphite).", "Against the tabulated enthalpies of 26 whole reactions of 12 precursors (halides, carbonyls and RuO₄), for each molecule of precursor, the mean absolute error was 1.57 eV (47% of the mean size) in rev-vdW-DF2, 1.59 (47%) in r²SCAN+rVV10, 1.94 (57%) in optB88-vdW and 1.76 (52%) in RPBE. Every one was too far uphill in every method, so the methods' spread doesn't show this error. VASP repeated three of them in all but RPBE, and was a further 0.05 to 0.36 eV uphill (2% to 13% of the error). In rev-vdW-DF2, 93 differences between them of over 0.3 eV (5.1 on average) were 15% off, and 95% had the right sign. So rev-vdW-DF2 missed our pass mark (0.5 eV and 15%). For 3 that burn two precursors' ligands, the mean absolute error was 5.53 eV (8.9% of the mean size) in rev-vdW-DF2, 4.46 (7.1%) in r²SCAN+rVV10, 5.67 (9.1%) in optB88-vdW and 4.88 (7.8%) in RPBE. So rev-vdW-DF2 missed our pass mark (the same).", "Against 15 barriers of small molecules on Ru, Rh, Ir and NiAl, derived from measurements (three are those of functionals that match molecular beams, one of them RPBE), the mean absolute error was 0.41 eV (46% of the mean size) in rev-vdW-DF2, 0.50 (55%) in r²SCAN+rVV10, 0.35 (39%) in optB88-vdW and 0.16 (18%) in RPBE. On average rev-vdW-DF2 put the 7 from the gas 0.56 eV (77%) too low, the 5 splittings on the surface 0.29 eV (31%) too low and the 3 recombinations 0.28 eV (22%) too high. In rev-vdW-DF2, 29 differences between them of over 0.2 eV (0.87 on average) were 58% off, and 86% had the right sign. So rev-vdW-DF2 missed our pass mark (0.2 eV and 25%, with differences under 50% off and 85% right in sign). RPBE met it. Trends between faces are barely tested. No measured case had a halogen, a precursor or a large ligand, or was on Mo or a silicide.", "Against 9 binding energies of H, O and small molecules on Ru, Rh and Ir, derived from measurements, the mean absolute error was 0.33 eV (29% of the mean size) in rev-vdW-DF2, 0.49 (43%) in r²SCAN+rVV10, 0.33 (29%) in optB88-vdW and 0.29 (25%) in RPBE. In rev-vdW-DF2, all of them were too strong. RPBE's error is mostly that of NH₃ and two alkanes, which it binds too weakly or not at all. In rev-vdW-DF2, 7 differences between them of over 0.2 eV (0.61 on average) were 25% off, and 100% had the right sign. So rev-vdW-DF2 missed our pass mark (0.2 eV and 25%, with differences under 50% off and 85% right in sign). Trends between faces are barely tested. No measured case had a halogen, a precursor or a large ligand, or was on Mo or a compound."], "this_network": {"fragments": 93, "steps": {"with a saddle": 128, "with no saddle on their lowest proposed path": 1}, "layers": 15}, "how_steps_are_given": "Each functional's list is the reaction energy and the barrier (electronic, in eV), and log10 of the rate constant per second at 200, 300 and 400 °C. All are for the bare face, and count from reactants that lie apart, so crowding changes them. A rate is the constant times each reactant's coverage, and a landing's is for one site at its dose's pressure. The bonds and the prefactor are rev-vdW-DF2's, and the prefactor goes with the electronic barrier at 300 °C. The lists of fastest steps rank only scissions, chosen transfers and desorption, and not additions or most other reverse steps, which may be faster.", "cycle": {"simulation": "rev-vdW-DF2's at 350 °C", "outcome": "growth, with solid C favoured; the deposit rises steeply with a longer dose of Al(CH3)3, to several layers", "its last cycle's balance for each Cu atom, to two figures, without traces but with side reactions, which an endless supply of gas can make huge": "0.5 [Cu(iPr-amd)]2(g) + 2.3 Al(CH3)3(g) → 0.02 Cu2Al3(s) + 0.21 CuAl2(s) + 0.74 CuAl(s) + 0.94 Al(iPr-amd)(CH3)2(g) + 0.12 AlH(CH3)2(g) + 0.061 CH2CNH(g) + 4.8 CH3(g)", "route": "One closed route along that cycle's net flows, for one unit of CuAl. Others run beside it, so its net reaction needn't be the balance. On balance this route takes up no H2.", "net": {"reaction": "1/2 [Cu(iPr-amd)]2(g) + 2 Al(CH3)3(g) → CuAl(s) + Al(iPr-amd)(CH3)2(g) + 4 CH3(g)", "electronic energy, and free energy at 200, 300 and 400 °C with each gas at 1 bar, in eV": {"rev-vdW-DF2": [4.67, 2.8, 2.47, 2.15], "r²SCAN+rVV10": [3.77, 1.9, 1.57, 1.25], "optB88-vdW": [4.68, 2.81, 2.48, 2.16], "RPBE": [4.36, 2.49, 2.16, 1.84]}, "agreement": "The functionals agree on the sign at 300 °C, where they differ by up to 0.91 eV, or 42% of its mean size.", "by_other_methods": {"about": "Enthalpy at 298 K, partly from measurement. The gases and the solid's free atoms are in each method, in Gaussians, with rev-vdW-DF2's vibrations. The atoms condense by their elements' measured enthalpies of sublimation (CRC Handbook, 2000), and a compound forms from its elements in rev-vdW-DF2. It has no spin–orbit coupling, whose lowering of a heavy atom would put deposition further downhill. No rate or simulation uses it. Against the tabulated enthalpies of 12 reductions of gaseous halides and oxides by H₂, the mean absolute error was 0.46 eV (20% of the mean size) in ωB97M-V, 0.55 (23%) in ωB97M(2) and 0.35 (15%) in CCSD(T). So ωB97M-V missed our pass mark (0.5 eV and 15%). On the 26 reactions by which the slabs' methods were checked, the mean absolute error was 0.72 eV (21% of the mean size) in ωB97M-V, 0.85 (25%) in ωB97M(2) and 0.32 (9.4%) in CCSD(T). On the 3 that burn ligands, the mean absolute error was 1.68 eV (2.7% of the mean size) in ωB97M-V, 1.68 (2.7%) in ωB97M(2) and 0.32 (2.1%) in CCSD(T) (on the 1 that gave a value). No scored case had Rh or Ir.", "enthalpy_at_25_°C_eV": {"ωB97M-V": 4.55, "ωB97M(2)": 4.9}}}, "doses": [{"dose": "[Cu(iPr-amd)]2", "sum": "1/2 [Cu(iPr-amd)]2(g) + 2 Al* → CuAl(s) + Al(iPr-amd)*", "steps": [{"step": "[Cu(iPr-amd)]2(g) → 2 Cu(iPr-amd)*", "times": "1/2", "rev-vdW-DF2": [-4.18, 0.0, 3.6, 3.6, 3.5], "r²SCAN+rVV10": [-4.56, 0.0, 3.6, 3.6, 3.5], "optB88-vdW": [-4.41, 0.0, 3.6, 3.6, 3.5], "RPBE": [-1.77, 0.0, 3.6, 3.6, 3.5]}, {"step": "Cu(iPr-amd)* → Cu* + iPr-amd*", "rev-vdW-DF2": [-0.21, 0.81, 3.8, 5.3, 6.4], "r²SCAN+rVV10": [0.0, 1.06, 1.2, 3.2, 4.6], "optB88-vdW": [-0.29, 0.73, 4.7, 6.0, 7.0], "RPBE": [-0.18, 0.96, 2.3, 4.0, 5.3], "bonds_at_the_saddle": "Cu–N 3.22 Å", "log10_prefactor": 12.5}, {"step": "Al* + iPr-amd* → Al(iPr-amd)*", "rev-vdW-DF2": [0.44, 1.07, 1.5, 3.5, 4.9], "r²SCAN+rVV10": [0.37, 1.17, 0.4, 2.6, 4.1], "optB88-vdW": [0.51, 1.11, 1.1, 3.1, 4.6], "RPBE": [0.43, 1.29, -0.8, 1.5, 3.2], "bonds_at_the_saddle": "Al–N 2.53 Å", "log10_prefactor": 12.9}, {"step": "Cu* → Cu(s)", "reaction_energy_eV": {"rev-vdW-DF2": -0.56, "r²SCAN+rVV10": -0.84, "optB88-vdW": -0.5, "RPBE": -0.47}}, {"step": "Cu(s) + Al* → CuAl(s)", "reaction_energy_eV": {"rev-vdW-DF2": -0.6, "r²SCAN+rVV10": -0.85, "optB88-vdW": -0.48, "RPBE": -0.65}}]}, {"dose": "Al(CH3)3", "sum": "Al(iPr-amd)* + 2 Al(CH3)3(g) → Al(iPr-amd)(CH3)2(g) + 2 Al* + 4 CH3(g)", "steps": [{"step": "Al(CH3)3(g) → Al(CH3)3*", "times": "2", "rev-vdW-DF2": [-1.25, 0.0, 5.0, 4.9, 4.9], "r²SCAN+rVV10": [-1.51, 0.0, 5.0, 4.9, 4.9], "optB88-vdW": [-1.26, 0.0, 5.0, 4.9, 4.9], "RPBE": [-0.37, 0.0, 2.8, 2.4, 2.1]}, {"step": "Al(CH3)3* → Al(CH3)2* + CH3*", "times": "2", "rev-vdW-DF2": [-0.28, 0.05, 12.3, 12.4, 12.4], "r²SCAN+rVV10": [-0.12, 0.11, 11.6, 11.9, 12.0], "optB88-vdW": [-0.32, 0.03, 12.5, 12.6, 12.6], "RPBE": [-0.28, 0.04, 12.4, 12.5, 12.6], "bonds_at_the_saddle": "Al–C 2.78 Å", "log10_prefactor": 12.8}, {"step": "Al(CH3)2* → Al(CH3)* + CH3*", "times": "2", "rev-vdW-DF2": [-0.18, 0.36, 9.6, 10.2, 10.7], "r²SCAN+rVV10": [0.06, 0.47, 8.4, 9.3, 9.9], "optB88-vdW": [-0.29, 0.32, 10.1, 10.7, 11.1], "RPBE": [-0.4, 0.3, 10.3, 10.8, 11.3], "bonds_at_the_saddle": "Al–C 3.56 Å", "log10_prefactor": 13.5}, {"step": "Al(CH3)* → Al* + CH3*", "times": "2", "rev-vdW-DF2": [-0.15, 0.39, 7.7, 8.5, 9.0], "r²SCAN+rVV10": [-0.12, 0.43, 7.3, 8.1, 8.7], "optB88-vdW": [-0.17, 0.39, 7.8, 8.5, 9.0], "RPBE": [0.01, 0.63, 5.2, 6.3, 7.1], "bonds_at_the_saddle": "Al–C 3.16 Å", "log10_prefactor": 11.9}, {"step": "Al(iPr-amd)* + CH3* → Al(iPr-amd)(CH3)*", "rev-vdW-DF2": [-0.64, 0.53, 7.6, 8.7, 9.4], "r²SCAN+rVV10": [-0.79, 0.41, 8.9, 9.7, 10.2], "optB88-vdW": [-0.7, 0.55, 7.5, 8.5, 9.2], "RPBE": [-0.12, 0.07, 11.9, 11.7, 11.6], "bonds_at_the_saddle": "Al–C 2.93 Å", "log10_prefactor": 13.3}, {"step": "Al(iPr-amd)(CH3)* + CH3* → Al(iPr-amd)(CH3)2*", "rev-vdW-DF2": [0.97, 1.11, 1.8, 3.9, 5.3], "r²SCAN+rVV10": [1.0, 1.06, 1.7, 3.7, 5.0], "optB88-vdW": [0.95, 1.17, 1.1, 3.4, 5.0], "RPBE": [1.07, 1.07, 1.0, 3.1, 4.5], "bonds_at_the_saddle": "Al–C 2.52 Å", "log10_prefactor": 13.7}, {"step": "Al(iPr-amd)(CH3)2* → Al(iPr-amd)(CH3)2(g)", "rev-vdW-DF2": [1.24, 1.24, 9.1, 11.4, 12.9], "r²SCAN+rVV10": [1.31, 1.31, 8.4, 10.8, 12.4], "optB88-vdW": [1.5, 1.5, 6.4, 9.1, 11.0], "RPBE": [-1.12, 0.0, 13.0, 13.1, 13.1], "log10_prefactor": 22.3}, {"step": "CH3* → CH3(g)", "times": "4", "rev-vdW-DF2": [2.46, 2.46, -9.4, -5.0, -2.0], "r²SCAN+rVV10": [2.31, 2.31, -7.8, -3.7, -0.9], "optB88-vdW": [2.5, 2.5, -9.7, -5.3, -2.2], "RPBE": [2.09, 2.09, -5.4, -1.8, 0.8], "log10_prefactor": 16.6}]}]}, "competing_reactions": {"fastest_steps_of_each_reactant_and_ligand": {"Cu(iPr-amd)*": [{"step": "Cu(iPr-amd)* → Cu* + iPr-amd*", "values": "as above"}, {"step": "Cu(iPr-amd)* → Cu(CH3CH(CH3)NC(CH2)NCH(CH3)CH3)* + H*", "rev-vdW-DF2": [0.15, 1.22, 1.8, 3.7, 5.1], "r²SCAN+rVV10": [0.27, 1.24, 1.6, 3.6, 4.9], "optB88-vdW": [0.04, 1.24, 1.6, 3.6, 4.9], "RPBE": [0.4, 1.6, -2.2, 0.4, 2.3], "bonds_at_the_saddle": "C–H 1.59 Å", "log10_prefactor": 14.5}, {"step": "Cu(iPr-amd)* + H* → Cu* + HiPr-amd*", "rev-vdW-DF2": [0.21, 1.36, -1.3, 1.2, 2.9], "r²SCAN+rVV10": [0.45, 1.39, -1.6, 0.9, 2.7], "optB88-vdW": [0.17, 1.49, -2.6, 0.1, 2.0], "RPBE": [0.45, 1.44, -2.1, 0.5, 2.4], "bonds_at_the_saddle": "Cu–N 2.07 Å, N–H 1.41 Å", "log10_prefactor": 13.2}, {"step": "Cu(iPr-amd)* → Cu(iPr-amd)(g)", "rev-vdW-DF2": [4.29, 4.29, -24.9, -17.2, -11.7], "r²SCAN+rVV10": [4.74, 4.74, -29.7, -21.1, -15.1], "optB88-vdW": [4.44, 4.44, -26.5, -18.5, -12.9], "RPBE": [2.65, 2.65, -7.5, -2.8, 0.5], "log10_prefactor": 20.6}], "Al(CH3)3*": [{"step": "Al(CH3)3* → Al(CH3)2* + CH3*", "values": "as above"}, {"step": "Al(CH3)3* → Al(CH3)3(g)", "rev-vdW-DF2": [1.25, 1.25, 5.7, 7.9, 9.4], "r²SCAN+rVV10": [1.51, 1.51, 2.9, 5.6, 7.4], "optB88-vdW": [1.26, 1.26, 5.6, 7.8, 9.3], "RPBE": [0.37, 0.37, 13.0, 13.1, 13.1], "log10_prefactor": 18.9}], "H2*": [{"step": "H2* → H2(g)", "rev-vdW-DF2": [0.05, 0.05, 12.0, 12.0, 11.9], "r²SCAN+rVV10": [0.05, 0.05, 12.1, 12.0, 11.9], "optB88-vdW": [0.06, 0.06, 11.9, 11.9, 11.8], "RPBE": [-0.01, 0.0, 12.7, 12.5, 12.4], "log10_prefactor": 12.4}, {"step": "H2* → 2 H*", "rev-vdW-DF2": [-0.36, 0.49, 6.2, 6.9, 7.3], "r²SCAN+rVV10": [-0.34, 0.64, 4.6, 5.6, 6.2], "optB88-vdW": [-0.46, 0.47, 6.5, 7.1, 7.5], "RPBE": [-0.26, 0.63, 4.7, 5.7, 6.3], "bonds_at_the_saddle": "H–H 0.97 Å", "log10_prefactor": 11.2}], "iPr-amd*": [{"step": "iPr-amd* → CH3CH(CH3)NCCH3* + CH3CH(CH3)N*", "rev-vdW-DF2": [0.15, 1.14, 1.1, 3.1, 4.5], "r²SCAN+rVV10": [0.15, 1.31, -0.7, 1.6, 3.2], "optB88-vdW": [0.06, 1.08, 1.8, 3.6, 5.0], "RPBE": [0.15, 1.43, -1.9, 0.6, 2.3], "bonds_at_the_saddle": "C–N 1.95 Å", "log10_prefactor": 13.1}, {"step": "iPr-amd* → CH3CH(CH3)NC(CH2)NCH(CH3)CH3* + H*", "rev-vdW-DF2": [0.36, 1.44, -0.1, 2.2, 3.8], "r²SCAN+rVV10": [0.39, 1.56, -1.4, 1.1, 2.9], "optB88-vdW": [0.31, 1.43, 0.0, 2.2, 3.8], "RPBE": [0.72, 1.8, -3.9, -1.0, 1.1], "bonds_at_the_saddle": "C–H 1.87 Å", "log10_prefactor": 14.8}], "CH3*": [{"step": "CH3* → CH2* + H*", "rev-vdW-DF2": [0.47, 1.75, -4.9, -2.0, 0.1], "r²SCAN+rVV10": [0.65, 1.89, -6.4, -3.1, -0.9], "optB88-vdW": [0.37, 1.79, -5.3, -2.3, -0.1], "RPBE": [0.61, 1.88, -6.2, -3.0, -0.8], "bonds_at_the_saddle": "C–H 1.62 Å", "log10_prefactor": 13.5}, {"step": "CH3* → CH3(g)", "values": "as above"}]}, "the_precursor_alone": {"about": "One dose and purge of the precursor on the clean face at 400 °C, in rev-vdW-DF2's simulation.", "gases_given_off_less_taken_up_per_nm2": {"H2(g)": 7.9, "CH3CH(CH3)NCHCH3(g)": 2.7, "[Cu(iPr-amd)]2(g)": -2.5, "CH3CCH(g)": 0.62, "CH2CCH2(g)": 0.22, "C2H2(g)": 0.12, "CH3CH(CH3)NCCH2(g)": 0.097}, "left_on_each_nm2": {"CHCN*": 2.5, "CH2C(CH2)N*": 1.7, "Al(iPr-amd)*": 1.5, "Cu*": 0.51, "C*": 0.44, "Al*": 0.33}, "one_of_its_routes": "26/5 CuAl(s) + [Cu(iPr-amd)]2(g) → 4/5 Cu9Al4(s) + 2 Al(iPr-amd)*", "steps": [{"step": "[Cu(iPr-amd)]2(g) → 2 Cu(iPr-amd)*", "values": "as above"}, {"step": "Cu(iPr-amd)* → Cu* + iPr-amd*", "times": "2", "values": "as above"}, {"step": "Cu* → Cu(s)", "times": "2", "values": "as above"}, {"step": "9/5 CuAl(s) → 1/5 Cu9Al4(s) + Al*", "times": "26/9", "reaction_energy_eV": {"rev-vdW-DF2": 0.4, "r²SCAN+rVV10": 0.63, "optB88-vdW": 0.31, "RPBE": 0.45}}, {"step": "Al* + iPr-amd* → Al(iPr-amd)*", "times": "2", "values": "as above"}, {"step": "9/4 Cu(s) + Al* → 1/4 Cu9Al4(s)", "times": "8/9", "reaction_energy_eV": {"rev-vdW-DF2": -0.84, "r²SCAN+rVV10": -1.13, "optB88-vdW": -0.69, "RPBE": -0.91}}]}, "by_thermodynamics": {"about": "Each reactant's most favourable overall reaction by itself or with the film, whatever its rate, among the calculated solids and this network's gases, by rev-vdW-DF2's free energy at 300 °C.", "[Cu(iPr-amd)]2": {"reaction": "134/5 CuAl(s) + [Cu(iPr-amd)]2(g) → 16/5 Cu9Al4(s) + 5/2 Al4C3(s) + 4 AlN(s) + 17/2 CH4(g)", "electronic energy, and free energy at 200, 300 and 400 °C with each gas at 1 bar, in eV": {"rev-vdW-DF2": [-16.46, -21.68, -22.56, -23.44], "r²SCAN+rVV10": [-18.46, -23.69, -24.56, -25.44], "optB88-vdW": [-18.21, -23.44, -24.31, -25.19], "RPBE": [-13.8, -19.03, -19.9, -20.79]}, "agreement": "The functionals agree on the sign at 300 °C, where they differ by up to 4.66 eV, or 20% of its mean size."}, "Al(CH3)3": {"reaction": "Al(CH3)3(g) → 1/4 Al4C3(s) + 9/4 CH4(g)", "electronic energy, and free energy at 200, 300 and 400 °C with each gas at 1 bar, in eV": {"rev-vdW-DF2": [-1.58, -1.92, -1.98, -2.05], "r²SCAN+rVV10": [-1.71, -2.04, -2.11, -2.17], "optB88-vdW": [-1.54, -1.87, -1.94, -2.01], "RPBE": [-1.28, -1.62, -1.69, -1.75]}, "agreement": "The functionals agree on the sign at 300 °C, where they differ by up to 0.42 eV, or 22% of its mean size."}, "H2": "none"}, "decomposition_in_the_gas": {"method": "Single points in Gaussian bases in our DFT code, on PBE0-D3(BJ) structures, for the single steps that a search with the learned potential OrbMol-v2 found likeliest. Saddles have transition-state theory's rates, and bonds that break without one a ceiling, from rejoining at every collision. The rates are for 10 Pa of the vapour in 100 Pa of N2, and are forward ones alone, so less is lost where the products rejoin. Surfaces, chains and routes of several steps aren't counted, and can be far faster. Against 5 measured rates of silanes' and aluminium alkyls' eliminations at high pressure, the rates were off by a mean factor of 18.1 in ωB97M-V, 19.8 in PBE0-D3(BJ) and 86.0 in r²SCAN-D4. As free-energy barriers, in ωB97M-V, 8 differences between them of over 0.2 eV (0.68 on average) were 29% off, and 100% had the right sign. So ωB97M-V missed our pass mark (tenfold, with differences under 50% off and 85% right in sign). No transition metal's rate was checked, nor the slowing at low pressure. These rates aren't in the simulation.", "[Cu(iPr-amd)]2": {"fastest_at_400_°C": "Cu(iPr-amd) → CuH + CH3CH(CH3)NC(CH3)NC(CH3)CH3", "doubts": ["These are the rates of the route through single Cu(iPr-amd) alone, and neither the vapour's rate nor a ceiling on it: at 300 °C it's mostly oligomers, which may decompose far faster by themselves."], "log10 of the calculated channels' forward rate per second at 200, 300 and 400 °C": {"ωB97M-V": [-9.6, -4.2, -0.9], "PBE0-D3(BJ)": [-11.1, -5.0, -1.5], "r²SCAN-D4": [-12.3, -6.6, -3.1], "ωB97M(2)": [-13.4, -6.9, -2.8]}, "notes_on_the_results": {"doubts": ["The splitting of Cu2(iPr-amd)2 isn't counted as decomposition. In ωB97M-V, under 0.1% of the formula units in 10 Pa are single Cu(iPr-amd) at 100 °C, and under 0.1% at 400 °C. The total lacks their reactions with each other, and the oligomers' own channels."]}}, "Al(CH3)3": {"fastest_at_400_°C": "Al(CH3)3 → Al(CH3)2 + CH3", "log10 of a ceiling on the calculated channels' forward rate per second at 200, 300 and 400 °C": {"ωB97M-V": [-21.6, -14.8, -9.9], "PBE0-D3(BJ)": [-18.9, -12.6, -8.1], "r²SCAN-D4": [-17.6, -11.4, -7.1], "ωB97M(2)": [-21.1, -14.3, -9.6], "CCSD(T)": [-20.3, -13.7, -9.0]}}, "H2": {"fastest_at_400_°C": "H2 → 2 H", "log10 of a ceiling on the calculated channels' forward rate per second at 200, 300 and 400 °C": {"ωB97M-V": [-39.8, -31.6, -25.8], "PBE0-D3(BJ)": [-38.0, -30.1, -24.5], "r²SCAN-D4": [-39.4, -31.3, -25.6], "ωB97M(2)": [-39.8, -31.6, -25.8], "CCSD(T)": [-40.2, -31.9, -26.1]}}}}, "simulated_growth": {"about": "Simulated every 25 °C. Growth is the metal's atoms a nm² in the last cycle, and counts from 0.15. It's unlimited, as in chemical vapour deposition, if it's over 30 or if a dose of the precursor by itself still deposits over a quarter as much after 200 to 1,900 s of it, on the shared steps, which lack any traps or routes that this cycle's add. That deposit may then still be changing, by tenfold or more. What one reactant deposits otherwise is named at about that share, and etching is a net loss of the metal. Such rates assume an endless supply of gas. Self-limited growth needn't be saturated, since the cycle may clear the residues that stop a reactant by itself. A window is where growth is self-limited, the metal's share of the deposit is within 9 at.% of the film's, the precursor doesn't go on depositing with its residues, and no foreign solid is named. One is named only if it's favoured at the end of every dose (in unlimited growth, of the precursor's), among the elements and the incomplete set of compounds, nearly all binary, that were calculated. The face also has to hold over one atom a nm² of each of its foreign elements, even if only in whole ligands, so a solid may be favoured within a window too. Of several, the one that gains most for each of its atoms is named, though another may be more stable. Where the cycles swing, and no solid passes that test in all of them, one that passes it in over half of them is named. Wherever growth passed those tests as self-limited, up to five cycles were also run with the precursor's dose 100 times as long, and likewise with that of any co-reactant with Al or Zn. The precursor's part of a deposit is its metal, and that co-reactant's is all the rest. Unless that part was then under 4.5 atoms a nm², or under 7.5 times the usual growth, whole runs followed with the dose 10 and 100 times as long, and one that swings gives its mean. A rise from one length to the next is steep if each usual dose's length adds over 0.15 atoms a nm², and over a quarter of the usual growth. Growth doesn't count as self-limited where that part passes 45 atoms a nm² (80 for the precursor on a metal, with a co-reactant of Si or B, or with one of Al or Zn where the precursor alone deposits under 0.15) with or after a steep rise, even if it then levels off. Where the hundredfold dose gave under 45, but over 13.5 and over 22.5 times the usual growth, a dose 1,000 times as long was run too, which counts only if its own rise is steep. All those runs start from the clean face, which a longer dose can poison sooner, so a rise can be missed. The amounts are given up to 400 °C, and not for the further runs. All four functionals put every checked deposition from a halide, a carbonyl or RuO4 too far uphill, by about half of its enthalpy's mean size, so a lack of growth, or etching, may be false even where they agree.", "doubt": "Any metal from the precursor by itself grows at this compound face's rates, though it would soon cover the face, so such growth may be false. As the precursor lands, a ligand already lets go of much of its hold on the metal, so its binding includes that, and its first barriers aren't those of the whole molecule. Whether a search finds such a form is partly chance, and can make similar precursors' binding differ by over 2 eV. The precursor's carbon has no sink in the model's main runs, so any that stays shuts the face, and limits the growth by assumption. A lack of deposition by the precursor alone, or a window's upper end, is therefore no sign that it's stable. In the other limit, if its carbon can also become graphite with no barrier, which may be too easy, the precursor alone first goes on depositing at 525 °C in rev-vdW-DF2. Only bare C atoms and chains become graphite, so any other fragments can jam the face, and delay that by over 100 K. At 275 °C in optB88-vdW the cycles don't settle, but swing, and their mean is given. Such swings need the model's uniform layer, and may not be real. Near or below the simulated amounts of CH3*, DFT's layers rebuild the face or react, so their saturation is unsure, and a real face may go on reacting.", "rev-vdW-DF2": {"outcomes": {"50 to 75 °C": "no growth of CuAl", "100 to 275 °C": "no growth of CuAl, with solid C favoured", "300 to 325 °C": "self-limited growth, off the film's composition, with solid C favoured", "350 °C": "growth, with solid C favoured; the deposit rises steeply with a longer dose of Al(CH3)3, to several layers", "375 to 400 °C": "growth, off the film's composition, with solid C favoured; the deposit rises steeply with a longer dose of Al(CH3)3, to several layers", "425 °C": "growth, off the film's composition, with solid C favoured; the co-reactant by itself, from the clean face, goes on depositing its own metal", "450 °C": "growth, off the film's composition, with solid C favoured; a dose converts or removes nearly all of the main solid within reach, so the amounts may depend on that assumed depth; the co-reactant by itself, from the clean face, goes on depositing its own metal", "475 to 525 °C": "the cycles deposit an excess of the co-reactant's metal, off the film's composition; a dose converts or removes nearly all of the main solid within reach, so the amounts may depend on that assumed depth; the co-reactant by itself, from the clean face, goes on depositing its own metal", "550 to 650 °C": "unlimited growth, off the film's composition, with solid C favoured; a dose converts or removes nearly all of the main solid within reach, so the amounts may depend on that assumed depth; the co-reactant by itself, from the clean face, goes on depositing its own metal"}, "°C": [100, 150, 200, 250, 300, 350, 400], "Cu in a cycle": [0, 0, 0, 0.028, 0.34, 0.37, 1.9], "Al in a cycle": [0, 0, 0, 0.013, 0.15, 0.45, 3.8], "Cu from the precursor alone, with no sink for its carbon": [0, 0, 0, 0, 0, 0.0081, 0], "Cu from the precursor alone, if its residues can form solids, and its carbon graphite, with no barrier": [0, 0, 0, 0, 0, 0.0079, 0], "atoms a nm² in a cycle with longer doses of Al(CH3)3": {"325 °C": {"times as long": [1, 10, 100], "Cu": [0.39, 0.41, 0.41], "Al": [0.23, 0.98, 9.7]}, "350 °C": {"times as long": [1, 10, 100, 1000], "Cu": [0.37, 0.39, 0.38, 0.31], "Al": [0.45, 3.4, 36, 360]}, "375 °C": {"times as long": [1, 10, 100], "Cu": [0.58, 0.58, 0.46], "Al": [1.2, 12, 120]}, "400 °C": {"times as long": [1, 10, 100], "Cu": [1.9, 1.9, 1.9], "Al": [3.8, 35, 360]}}, "still_changing_in_the_last_cycle": "225 to 250 and 300 °C", "earlier_cycles_that_did_grow_where_the_last_doesn't,_if_ten_or_more": {"50 °C": 21, "75 °C": 13, "100 °C": 14, "275 °C": 21}, "C left in broken ligands by its first dose": [3.1, 12, 12, 12, 12, 12, 11], "at_275_°C_where_the_cycles_give_no_growth": {"left_on_each_nm2": {"CH2C(CH2)N*": 3.5, "Cu*": 1.1, "CHCN*": 0.49, "CH2*": 0.067}, "most_limiting_step": "Cu(iPr-amd)* → Cu* + iPr-amd*, in the dose and purge of [Cu(iPr-amd)]2. Its barrier on the bare face is 0.81 eV. Made ten times faster both ways, it raises the growth a few cycles later from 0.12 to 0.51, the most of 8 tried that pile up no residue. Over the last 20 of 200 more cycles the mean growth is 0.57 with that haste, and 0.14 without. It makes a bare adatom, which real growth may not need."}}, "r²SCAN+rVV10": {"outcomes": {"50 to 150 °C": "no growth of CuAl", "175 to 250 °C": "no growth of CuAl, with solid C favoured", "275 to 300 °C": "no growth of CuAl, with solid C favoured; the co-reactant by itself, from the clean face, goes on depositing its own metal", "325 to 400 °C": "the cycles deposit an excess of the co-reactant's metal, with solid C favoured; the co-reactant by itself, from the clean face, goes on depositing its own metal", "425 to 475 °C": "the cycles deposit an excess of the co-reactant's metal, off the film's composition, with solid AlN favoured; the co-reactant by itself, from the clean face, goes on depositing its own metal", "500 to 525 °C": "the cycles deposit an excess of the co-reactant's metal, off the film's composition; the co-reactant by itself, from the clean face, goes on depositing its own metal", "550 to 650 °C": "unlimited growth, off the film's composition, with solid C favoured; the co-reactant by itself, from the clean face, goes on depositing its own metal"}, "°C": [100, 150, 200, 250, 300, 350, 400], "Cu in a cycle": [0.036, 0, 0, 0.0083, 0.0052, 0.051, 0.087], "Al in a cycle": [-0.013, 0, 0, 0.015, 0.75, 8.7, 69], "Cu from the precursor alone, with no sink for its carbon": [0, 0, 0, 0, 0, 0, 0], "Cu from the precursor alone, if its residues can form solids, and its carbon graphite, with no barrier": [0, 0, 0, 0, 0, 0, 0], "atoms from Al(CH3)3 alone, in one dose after a long exposure of the clean face": [0, 0, 0, 0.04, 0.76, 8.7, 69], "still_changing_in_the_last_cycle": "100 and 250 to 325 °C", "where_the_film_loses_almost_only_Al,_which_can't_last": "75 °C", "earlier_cycles_that_did_grow_where_the_last_doesn't,_if_ten_or_more": {"125 °C": 12}, "C left in broken ligands by its first dose": [2.8, 11, 12, 14, 11, 12, 11], "at_300_°C_where_the_cycles_give_no_growth": {"left_on_each_nm2": {"Al*": 8.1, "CH2C(CH2)N*": 3.6, "CHCN*": 0.13, "CH2C(CH2)NH*": 0.12}, "most_limiting_step": "Cu(iPr-amd)* → Cu* + iPr-amd*, in the dose and purge of [Cu(iPr-amd)]2. Its barrier on the bare face is 1.06 eV. Made ten times faster both ways, it raises the growth a few cycles later from 0.0044 to 0.016, the most of 31 tried that pile up no residue. Over the last 20 of 200 more cycles the mean growth is 0.0068 with that haste, and 0.0019 without. It makes a bare adatom, which real growth may not need."}}, "optB88-vdW": {"outcomes": {"50 to 125 °C": "no growth of CuAl", "150 to 275 °C": "no growth of CuAl, with solid C favoured", "300 to 325 °C": "self-limited growth, off the film's composition, with solid C favoured", "350 °C": "growth, with solid C favoured; the co-reactant by itself, from the clean face, goes on depositing its own metal", "375 to 400 °C": "growth, with solid AlN favoured; the co-reactant by itself, from the clean face, goes on depositing its own metal", "425 °C": "growth, off the film's composition, with solid AlN favoured; a dose converts or removes nearly all of the main solid within reach, so the amounts may depend on that assumed depth; the co-reactant by itself, from the clean face, goes on depositing its own metal", "450 °C": "growth, off the film's composition, with solid C favoured; a dose converts or removes nearly all of the main solid within reach, so the amounts may depend on that assumed depth; the co-reactant by itself, from the clean face, goes on depositing its own metal", "475 to 575 °C": "the cycles deposit an excess of the co-reactant's metal, off the film's composition; a dose converts or removes nearly all of the main solid within reach, so the amounts may depend on that assumed depth; the co-reactant by itself, from the clean face, goes on depositing its own metal", "600 to 650 °C": "unlimited growth, off the film's composition, with solid C favoured; a dose converts or removes nearly all of the main solid within reach, so the amounts may depend on that assumed depth; the co-reactant by itself, from the clean face, goes on depositing its own metal"}, "°C": [100, 150, 200, 250, 300, 350, 400], "Cu in a cycle": [0, 0, 0, 0, 1.0, 0.96, 2.9], "Al in a cycle": [0, 0, 0, 0, 0.42, 0.82, 3.7], "Cu from the precursor alone, with no sink for its carbon": [0, 0, 0, 0, 0, 0, 0], "Cu from the precursor alone, if its residues can form solids, and its carbon graphite, with no barrier": [0, 0, 0, 0, 0, 0.0073, 0], "atoms from Al(CH3)3 alone, in one dose after a long exposure of the clean face": [0, 0, 0, -0.025, 0, 0.28, 2.8], "atoms a nm² in a cycle with longer doses of Al(CH3)3": {"325 °C": {"times as long": [1, 10, 100], "Cu": [1.0, 1.1, 1.1], "Al": [0.47, 1.3, 7.1]}}, "still_changing_in_the_last_cycle": "300 °C", "earlier_cycles_that_did_grow_where_the_last_doesn't,_if_ten_or_more": {"50 °C": 12, "75 °C": 11, "100 °C": 11, "125 °C": 11}, "where_the_layer_swings_from_cycle_to_cycle_so_that_the_last_ones'_mean_is_given": "275 °C", "C left in broken ligands by its first dose": [11, 12, 12, 12, 12, 12, 11], "at_275_°C_where_the_cycles_give_no_growth": {"left_on_each_nm2": {"CH2C(CH2)N*": 3.5, "CHCN*": 0.37, "Al*": 0.37, "Cu*": 0.35}}}, "RPBE": {"outcomes": {"50 to 125 °C": "no growth of CuAl", "150 to 275 °C": "no growth of CuAl, with solid C favoured", "300 to 325 °C": "no growth of CuAl, with solid C favoured; the co-reactant by itself, from the clean face, goes on depositing its own metal", "350 °C": "the cycles deposit an excess of the co-reactant's metal, with solid C favoured; the co-reactant by itself, from the clean face, goes on depositing its own metal", "375 to 425 °C": "growth, off the film's composition, with solid C favoured; the co-reactant by itself, from the clean face, goes on depositing its own metal", "450 °C": "the cycles deposit an excess of the co-reactant's metal, off the film's composition, with solid C favoured; the co-reactant by itself, from the clean face, goes on depositing its own metal", "475 °C": "the cycles deposit an excess of the co-reactant's metal, off the film's composition; the co-reactant by itself, from the clean face, goes on depositing its own metal", "500 °C": "unlimited growth, off the film's composition, with solid C favoured; the co-reactant by itself, from the clean face, goes on depositing its own metal", "525 to 575 °C": "the cycles deposit an excess of the co-reactant's metal, off the film's composition; the co-reactant by itself, from the clean face, goes on depositing its own metal", "600 to 650 °C": "the cycles deposit an excess of the co-reactant's metal, off the film's composition; a dose converts or removes nearly all of the main solid within reach, so the amounts may depend on that assumed depth; the co-reactant by itself, from the clean face, goes on depositing its own metal"}, "°C": [100, 150, 200, 250, 300, 350, 400], "Cu in a cycle": [0.023, 0.022, 0.042, -0.016, 0.056, 0.098, 0.37], "Al in a cycle": [-0.0077, -0.0082, 0.015, -0.016, 0.17, 3.2, 15], "Cu from the precursor alone, with no sink for its carbon": [0, 0, 0.023, 0, 0, 0, 0], "Cu from the precursor alone, if its residues can form solids, and its carbon graphite, with no barrier": [0, 0, 0.023, 0, 0, 0.013, 0.0054], "atoms from Al(CH3)3 alone, in one dose after a long exposure of the clean face": [0, 0, 0, 0.013, 0.27, 3.4, 28], "still_changing_in_the_last_cycle": "75 to 100, 200 and 250 to 275 °C", "earlier_cycles_that_did_grow_where_the_last_doesn't,_if_ten_or_more": {"100 °C": 23, "125 °C": 22, "150 °C": 23, "175 °C": 18, "200 °C": 11}, "C left in broken ligands by its first dose": [0, 0.014, 0.36, 4.1, 11, 11, 11], "at_325_°C_where_the_cycles_give_no_growth": {"left_on_each_nm2": {"Al*": 6.5, "CHCN*": 2.9, "CH2C(CH2)N*": 1.7}, "most_limiting_step": "CH2CN* + H* → CH2CNH*, in the dose and purge of H2. Its barrier on the bare face is 1.33 eV. Made ten times faster both ways, it raises the growth a few cycles later from 0.065 to 0.2, the most of 17 tried that pile up no residue. Over the last 20 of 200 more cycles the mean growth is 0.12 with that haste, and 0.064 without."}}, "rev-vdW-DF2, if every adsorbate crowds every other": {"50 to 175 °C": "no growth of CuAl", "200 to 325 °C": "no growth of CuAl, with solid C favoured", "350 to 375 °C": "no growth of CuAl, with solid C favoured; the co-reactant by itself, from the clean face, goes on depositing its own metal", "400 to 450 °C": "growth, off the film's composition, with solid C favoured; the co-reactant by itself, from the clean face, goes on depositing its own metal", "475 to 500 °C": "the cycles deposit an excess of the co-reactant's metal, off the film's composition, with solid C favoured; the co-reactant by itself, from the clean face, goes on depositing its own metal", "525 to 600 °C": "the cycles deposit an excess of the co-reactant's metal, off the film's composition; the co-reactant by itself, from the clean face, goes on depositing its own metal", "625 to 650 °C": "unlimited growth, off the film's composition, with solid C favoured; the co-reactant by itself, from the clean face, goes on depositing its own metal"}}, "one_simulated_cycle": {"about": "Cycle 100 of rev-vdW-DF2's simulation at 350 °C, on each nm². Only the largest amounts are given.", "doses": [{"dose": "[Cu(iPr-amd)]2", "gases_given_off_less_taken_up": {"[Cu(iPr-amd)]2(g)": -0.18, "H2(g)": 0.056, "AlH2(iPr-amd)(g)": 0.0087, "CH3CCH(g)": 0.007}, "left_after_its_purge": {"CHCN*": 5.4, "Al*": 4.0, "Al(iPr-amd)*": 0.34}, "change_in_solids": {"CuAl(s)": 0.76, "CuAl2(s)": -0.4}}, {"dose": "Al(CH3)3", "gases_given_off_less_taken_up": {"CH3(g)": 1.8, "Al(CH3)3(g)": -0.85, "Al(iPr-amd)(CH3)2(g)": 0.35, "AlH(CH3)2(g)": 0.043}, "left_after_its_purge": {"CHCN*": 5.5, "Al*": 4.3}, "change_in_solids": {"CuAl(s)": -0.49, "CuAl2(s)": 0.48}}, {"dose": "H2", "gases_given_off_less_taken_up": {"H2(g)": -0.062, "CH2CNH(g)": 0.022, "CH2CCH2(g)": 0.0071}, "left_after_its_purge": {"CHCN*": 5.4, "Al*": 4.3}, "change_in_solids": {}}]}, "simulated_window_up_to_400_°C": {"rev-vdW-DF2": "none", "r²SCAN+rVV10": "none", "optB88-vdW": "none", "RPBE": "none", "agreement": "No functional has one.", "rev-vdW-DF2, if every adsorbate crowds every other": "none", "self-limited growth, without the window's other conditions": {"rev-vdW-DF2": "300 to 325 °C", "r²SCAN+rVV10": "none", "optB88-vdW": "300 to 325 °C", "RPBE": "none"}}}